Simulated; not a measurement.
{"formula": "CdTeBr6", "space_group": "C2/m", "property": "refractive index and optical absorption", "method": {"name": "r²SCAN+rVV10 by independent particles, moved to HSE06's gap, without excitons, local fields, phonons or spin–orbit coupling", "program": "dft", "known_error": "In our tests on 54 crystals with direct gaps over 1.2 eV, it missed the refractive index measured below the gap by 3% on average, while Abbe numbers were about a quarter too high, and absorption near the edge was often only half the measured."}, "notes": ["Local fields would lower the index and the absorption most for light polarised perpendicular to its layers. In our tests on four layered semiconductors, that index less the one within the layers was 0.2 to 0.6 too high, so a large birefringence may be half the real one, and a small one many times too small or of the wrong sign.", "The onsets share the error of HSE06's gap. In our tests on 150 semiconductors to which it gave 1 to 4 eV, HSE06 missed the measured gap by 0.3 eV on average, and was up to about 1 eV too narrow in ionic ones.", "Coordinates of k are in the reciprocal axes of the conventional cell.", "The remaining notes are on the crystal's structure and ground state.", "The gap of a halide in r²SCAN+rVV10 is typically 25 to 35% too narrow, by our tests.", "With spin–orbit coupling a gap in r²SCAN+rVV10 is usually too narrow, so it needn't be nearer the real one than the gap without."], "caution": "Some of these results are doubtful; see the notes after them.", "values": {"refractive_index_at_long_wavelengths": 2.48, "electronic_permittivity": 6.16, "refractive_index_at_589_nm": 2.81, "refractive_index_at_589_nm_by_polarisation": {"along b": 2.64, "at 54° from c": 2.72, "at 35° from a": 3.03}, "birefringence_at_long_wavelengths": 0.215, "birefringence_at_589_nm": 0.39, "abbe_number": 4.5, "onset_of_direct_absorption_at_1_per_μm_eV": 2.87, "onset_above_band_gap_eV": 0.2, "onset_of_direct_absorption_at_10_per_μm_eV": 2.91, "direct_absorption_at_589_nm_per_μm": 0, "efficiency_of_an_ideal_solar_cell_0.5_μm_thick_by_direct_absorption_percent": 5.6}, "structure": {"cell": {"a": 6.784, "b": 11.548, "c": 6.768, "beta": 109.67}, "sites": [["Cd", "2a", 0, 0, 0], ["Te", "2d", 0, 0.5, 0.5], ["Br", "4i", 0.2566, 0, 0.7411], ["Br", "8j", 0.2511, 0.1663, 0.2482]], "relaxed_in": "r²SCAN+rVV10", "starting_structure": "a calculated one from the Alexandria database"}, "ground_state": {"method": "r²SCAN+rVV10", "program": "dft", "energy_above_hull_meV_per_atom": 67, "magnetic_order": "none"}, "notes_on_the_results": {"notes": ["Every transition is moved up by 0.43 eV, which makes the least direct gap 2.87 eV, as in HSE06. The band gap in HSE06 is 2.67 eV, and without phonons nothing is absorbed between the two.", "The transition across r²SCAN+rVV10's least direct gap, at a point near k = (0.18, 0.03, 0.36), is allowed: its Kane energy 2|p|²/m is 1.51 eV, as a mean over polarisations.", "The polarisations' onsets lie close together: their spread, from where one reaches 1 per μm to where all do, is 0.03 eV.", "Up to 10 eV, the mean ε₂, smoothed by 0.1 eV, has peaks of 10 at 3.4 eV, 11 at 4.5 eV and 1.2 at 6.7 eV.", "Sunlight (AM1.5G) offers 4.3 mA/cm² above the band gap of 2.67 eV, of which a film 500 nm thick on a mirror, with no reflection at its front, absorbs 2.6 by direct transitions. With only the radiative loss of a perfect absorber with that gap, a film's efficiency would be 5.6%.", "Spin–orbit coupling, which is left out, narrows the least direct gap by 0.21 eV, and may move the onsets by as much. The Abbe number would be lower, with the edge so near to blue light."]}, "run_times": {"this_property": ["HSE06 single point with band energies (8 atoms, 36 k-points, bands at 9 k-points): 21 s on 16 vCPUs (Intel Xeon).", "r²SCAN+rVV10 single point with independent-particle optics (8 atoms, 64 k-points, 83 bands, k·p interpolation between the k-points): 64 s on 4 vCPUs (Intel Xeon).", "r²SCAN+rVV10 single point with independent-particle optics (8 atoms, 64 k-points, 1 k-point for the optics, 16 empty bands): 33 s on 4 vCPUs (Intel Xeon).", "Together these used 12 vCPU-minutes."]}}